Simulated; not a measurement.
{"material": "Si₀.₉₀₆₂₅Sn₀.₀₉₃₇₅/Ge on Si₀.₃₁₂₅Ge₀.₆₈₇₅(001)", "family": "junctions of silicon, germanium and tin", "design": {"substrate": "Si0.3125Ge0.6875", "face": "001", "first": "Si0.90625Sn0.09375", "second": "Ge"}, "junction": "Si₀.₉₀₆₂₅Sn₀.₀₉₃₇₅/Ge on Si₀.₃₁₂₅Ge₀.₆₈₇₅(001)", "substrate": "Si0.3125Ge0.6875", "face": "001", "method": "VASP. Each layer is strained to the substrate's lattice and relaxed in r²SCAN+rVV10. Its band edges are HSE06's, plus the shift that spin–orbit coupling gives the valence edge in r²SCAN. A superlattice of the two, relaxed in r²SCAN, lines them up. An alloy's conduction edge is the centre of its lowest unfolded valley. Its valence edge comes from the centre of its cell's three top levels, split again by the standard three-band formula, with its parents' calculated splitting under this strain and the cell's own strength of spin–orbit coupling.", "check_against_measurements": {"summary": "Against 19 measured junctions on (001), the barrier for holes missed by 0.10 eV on average, which passed narrowly. Most were measured by only one laboratory each, 17 have pure silicon as one side, and only three differ in tin, by up to 10%. The four barriers for electrons all join silicon to alloys with at most 35% germanium, so those in germanium-rich or tin alloys are unchecked, as are junctions of germanium with its tin alloys, the (110) face and the gaps.", "properties": {"barrier for holes": {"bar": "met", "least_change_taken_as_resolved": "0.2 eV"}, "barrier for electrons": {"bar": "missed, with only four measured junctions against the six needed, though those were 0.05 eV off on average", "least_change_taken_as_resolved": "0.2 eV"}}}, "limits": "The atoms are at rest and the interfaces abrupt. Each layer is taken as coherent and uniform, whether or not it could be grown so. This method's gaps are mostly too small, by up to about 0.3 eV in cubic III–V compounds, 0.5 in cubic II–VI ones and 0.9 in ZnO, so it can close a narrow gap that is really open. Against the centre of the top levels in cells of 256 atoms, in r²SCAN without spin–orbit coupling, an alloy's valence edge was mostly within 0.04 eV, but up to 0.12 too low in alloys of very unlike anions, whose highest, partly localised level lay up to 0.18 above it. The small cell also mixes the valleys, so the conduction edge can lie 0.3 eV above the cell's lowest level, and is then uncertain by about 0.1.", "definition": "A barrier is the step in energy that a carrier meets in passing from the first layer into the second, as the mean of the superlattice's two interfaces. For electrons it is the second layer's conduction edge less the first's, and for holes the first layer's valence edge less the second's.", "barriers_eV": {"HSE06": {"electrons": 0.529, "holes": -0.508}, "HSE06 with spin–orbit coupling": {"electrons": 0.529, "holes": -0.571}}, "alignment_as_calculated": "of type II, with electrons in the first layer and holes in the second, whose edges lie 0.17 eV apart (within the method's error of touching)", "first_layer": {"material": "Si0.90625Sn0.09375", "cell": "one special quasirandom structure of 32 atoms", "unstrained_a_by_Vegards_law_A": 5.535, "mean_strain_in_plane_percent": 0.85, "strain_along_growth_axis_percent": -0.75, "mean_tensile_stress_in_plane_GPa": 1.5, "mean_bond_lengths_A": {"Si–Si": 2.377, "Si–Sn": 2.534, "Sn–Sn": 2.697}, "band_gap_eV": {"HSE06": 0.775, "HSE06 with spin–orbit coupling": 0.742}, "HSE06_valleys_above_conduction_edge_eV": {"Δ": [0.21, 0.21, 0.0], "X": [0.3, 0.31, 0.11], "L": [0.89, 0.91, 0.91, 0.92], "Γ": [1.98]}, "splitting_of_top_two_valence_bands_from_its_parents_under_this_strain_eV": 0.083, "small_cells_own_highest_level_above_the_valence_edge_eV": -0.002, "structure_before_relaxing": {"cell_A": [[7.894, 0.0, 0.0], [0.0, 7.894, 0.0], [0.0, 0.0, 10.982]], "symbols": ["Si", "Si", "Si", "Si", "Si", "Si", "Si", "Si", "Si", "Si", "Si", "Si", "Si", "Si", "Si", "Si", "Si", "Si", "Si", "Si", "Si", "Si", "Sn", "Si", "Si", "Si", "Si", "Si", "Si", "Sn", "Si", "Sn"], "positions_A": [[0.0, 0.0, 0.686], [1.974, 0.0, 2.059], [1.974, 1.974, 3.432], [0.0, 1.974, 4.805], [0.0, 0.0, 6.178], [1.974, 0.0, 7.55], [1.974, 1.974, 8.923], [0.0, 1.974, 10.296], [0.0, 3.947, 0.686], [1.974, 3.947, 2.059], [1.974, 5.921, 3.432], [0.0, 5.921, 4.805], [0.0, 3.947, 6.178], [1.974, 3.947, 7.55], [1.974, 5.921, 8.923], [0.0, 5.921, 10.296], [3.947, 0.0, 0.686], [5.921, 0.0, 2.059], [5.921, 1.974, 3.432], [3.947, 1.974, 4.805], [3.947, 0.0, 6.178], [5.921, 0.0, 7.55], [5.921, 1.974, 8.923], [3.947, 1.974, 10.296], [3.947, 3.947, 0.686], [5.921, 3.947, 2.059], [5.921, 5.921, 3.432], [3.947, 5.921, 4.805], [3.947, 3.947, 6.178], [5.921, 3.947, 7.55], [5.921, 5.921, 8.923], [3.947, 5.921, 10.296]]}, "structure_after_relaxing": {"cell_A": [[7.894, 0.0, 0.0], [0.0, 7.894, 0.0], [0.0, 0.0, 10.987]], "symbols": ["Si", "Si", "Si", "Si", "Si", "Si", "Si", "Si", "Si", "Si", "Si", "Si", "Si", "Si", "Si", "Si", "Si", "Si", "Si", "Si", "Si", "Si", "Sn", "Si", "Si", "Si", "Si", "Si", "Si", "Sn", "Si", "Sn"], "positions_A": [[0.043, -0.008, 0.739], [1.957, -0.003, 2.116], [1.955, 1.953, 3.432], [0.02, 1.953, 4.774], [0.023, -0.0, 6.123], [1.954, 0.012, 7.527], [1.965, 1.969, 8.934], [0.132, 1.965, 10.424], [0.022, 3.967, 0.715], [1.956, 3.95, 2.116], [1.972, 5.938, 3.411], [0.037, 5.932, 4.753], [0.132, 3.937, 6.029], [1.949, 3.928, 7.52], [1.863, 5.919, 8.822], [0.033, 5.947, 10.319], [3.911, 0.093, 0.838], [5.939, 0.02, 2.092], [5.939, 1.974, 3.46], [3.925, 1.953, 4.779], [3.927, -0.024, 6.152], [5.944, -0.08, 7.426], [5.912, 1.866, 9.038], [3.803, 1.961, 10.434], [3.926, 3.859, 0.813], [5.938, 3.926, 2.088], [5.919, 5.918, 3.432], [3.907, 5.931, 4.756], [3.809, 3.956, 6.059], [5.935, 4.031, 7.43], [6.05, 6.045, 8.92], [3.933, 5.94, 10.316]]}}, "second_layer": {"material": "Ge", "cell": "four atoms", "unstrained_a_by_Vegards_law_A": 5.65, "mean_strain_in_plane_percent": -1.2, "strain_along_growth_axis_percent": 0.93, "mean_tensile_stress_in_plane_GPa": -1.9, "mean_bond_lengths_A": {"Ge–Ge": 2.435}, "band_gap_eV": {"HSE06": 0.796, "HSE06 with spin–orbit coupling": 0.699}, "HSE06_valleys_above_conduction_edge_eV": {"L": [-0.0, -0.0, -0.0, 0.0], "Δ": [0.1, 0.1, 0.31], "Γ": [0.19], "X": [0.31, 0.31, 0.5]}, "r2SCAN_splitting_of_top_two_valence_bands_eV": 0.093, "structure_before_relaxing": {"cell_A": [[3.947, 0.0, 0.0], [0.0, 3.947, 0.0], [0.0, 0.0, 5.715]], "symbols": ["Ge", "Ge", "Ge", "Ge"], "positions_A": [[0.0, 0.0, 0.714], [1.974, 0.0, 2.143], [1.974, 1.974, 3.572], [0.0, 1.974, 5.0]]}, "structure_after_relaxing": {"cell_A": [[3.947, 0.0, 0.0], [0.0, 3.947, 0.0], [0.0, 0.0, 5.703]], "symbols": ["Ge", "Ge", "Ge", "Ge"], "positions_A": [[-0.0, -0.0, 0.713], [1.974, 0.0, 2.139], [1.974, 1.974, 3.564], [0.0, 1.974, 4.99]]}}, "superlattice_before_relaxing": {"cell_A": [[7.894, 0.0, 0.0], [0.0, 7.894, 0.0], [0.0, 0.0, 33.588]], "symbols": ["Si", "Si", "Si", "Si", "Si", "Si", "Si", "Si", "Si", "Si", "Si", "Si", "Si", "Si", "Si", "Si", "Si", "Si", "Si", "Si", "Si", "Si", "Sn", "Si", "Si", "Si", "Si", "Si", "Si", "Sn", "Si", "Sn", "Si", "Si", "Si", "Si", "Si", "Si", "Si", "Si", "Si", "Si", "Si", "Si", "Si", "Si", "Si", "Si", "Ge", "Ge", "Ge", "Ge", "Ge", "Ge", "Ge", "Ge", "Ge", "Ge", "Ge", "Ge", "Ge", "Ge", "Ge", "Ge", "Ge", "Ge", "Ge", "Ge", "Ge", "Ge", "Ge", "Ge", "Ge", "Ge", "Ge", "Ge", "Ge", "Ge", "Ge", "Ge", "Ge", "Ge", "Ge", "Ge", "Ge", "Ge", "Ge", "Ge", "Ge", "Ge", "Ge", "Ge", "Ge", "Ge", "Ge", "Ge"], "positions_A": [[0.043, 7.886, 0.739], [1.957, 7.891, 2.116], [1.955, 1.953, 3.432], [0.02, 1.953, 4.774], [0.023, 7.894, 6.123], [1.954, 0.012, 7.527], [1.965, 1.969, 8.934], [0.132, 1.965, 10.424], [0.022, 3.967, 0.715], [1.956, 3.95, 2.116], [1.972, 5.938, 3.411], [0.037, 5.932, 4.753], [0.132, 3.937, 6.029], [1.949, 3.928, 7.52], [1.863, 5.919, 8.822], [0.033, 5.947, 10.319], [3.911, 0.093, 0.838], [5.939, 0.02, 2.092], [5.939, 1.974, 3.46], [3.925, 1.953, 4.779], [3.927, 7.87, 6.152], [5.944, 7.814, 7.426], [5.912, 1.866, 9.038], [3.803, 1.961, 10.434], [3.926, 3.859, 0.813], [5.938, 3.926, 2.088], [5.919, 5.918, 3.432], [3.907, 5.931, 4.756], [3.809, 3.956, 6.059], [5.935, 4.031, 7.43], [6.05, 6.045, 8.92], [3.933, 5.94, 10.316], [0.043, 7.886, 11.726], [1.957, 7.891, 13.103], [1.955, 1.953, 14.419], [0.02, 1.953, 15.76], [0.022, 3.967, 11.702], [1.956, 3.95, 13.102], [1.972, 5.938, 14.397], [0.037, 5.932, 15.739], [3.911, 0.093, 11.825], [5.939, 0.02, 13.079], [5.939, 1.974, 14.446], [3.925, 1.953, 15.766], [3.926, 3.859, 11.8], [5.938, 3.926, 13.075], [5.919, 5.918, 14.419], [3.907, 5.931, 15.742], [0.0, 0.0, 17.193], [1.974, 0.0, 18.619], [1.974, 1.974, 20.044], [0.0, 1.974, 21.47], [0.0, 0.0, 22.896], [1.974, 0.0, 24.321], [1.974, 1.974, 25.747], [0.0, 1.974, 27.173], [0.0, 0.0, 28.598], [1.974, 0.0, 30.024], [1.974, 1.974, 31.45], [0.0, 1.974, 32.875], [0.0, 3.947, 17.193], [1.974, 3.947, 18.619], [1.974, 5.921, 20.044], [0.0, 5.921, 21.47], [0.0, 3.947, 22.896], [1.974, 3.947, 24.321], [1.974, 5.921, 25.747], [0.0, 5.921, 27.173], [0.0, 3.947, 28.598], [1.974, 3.947, 30.024], [1.974, 5.921, 31.45], [0.0, 5.921, 32.875], [3.947, 0.0, 17.193], [5.921, 0.0, 18.619], [5.921, 1.974, 20.044], [3.947, 1.974, 21.47], [3.947, 0.0, 22.896], [5.921, 0.0, 24.321], [5.921, 1.974, 25.747], [3.947, 1.974, 27.173], [3.947, 0.0, 28.598], [5.921, 0.0, 30.024], [5.921, 1.974, 31.45], [3.947, 1.974, 32.875], [3.947, 3.947, 17.193], [5.921, 3.947, 18.619], [5.921, 5.921, 20.044], [3.947, 5.921, 21.47], [3.947, 3.947, 22.896], [5.921, 3.947, 24.321], [5.921, 5.921, 25.747], [3.947, 5.921, 27.173], [3.947, 3.947, 28.598], [5.921, 3.947, 30.024], [5.921, 5.921, 31.45], [3.947, 5.921, 32.875]]}, "superlattice_after_relaxing": {"cell_A": [[7.894, 0.0, 0.0], [0.0, 7.894, 0.0], [0.0, 0.0, 33.588]], "symbols": ["Si", "Si", "Si", "Si", "Si", "Si", "Si", "Si", "Si", "Si", "Si", "Si", "Si", "Si", "Si", "Si", "Si", "Si", "Si", "Si", "Si", "Si", "Sn", "Si", "Si", "Si", "Si", "Si", "Si", "Sn", "Si", "Sn", "Si", "Si", "Si", "Si", "Si", "Si", "Si", "Si", "Si", "Si", "Si", "Si", "Si", "Si", "Si", "Si", "Ge", "Ge", "Ge", "Ge", "Ge", "Ge", "Ge", "Ge", "Ge", "Ge", "Ge", "Ge", "Ge", "Ge", "Ge", "Ge", "Ge", "Ge", "Ge", "Ge", "Ge", "Ge", "Ge", "Ge", "Ge", "Ge", "Ge", "Ge", "Ge", "Ge", "Ge", "Ge", "Ge", "Ge", "Ge", "Ge", "Ge", "Ge", "Ge", "Ge", "Ge", "Ge", "Ge", "Ge", "Ge", "Ge", "Ge", "Ge"], "positions_A": [[-0.017, 7.892, 0.736], [1.98, 7.895, 2.015], [1.987, 1.937, 3.381], [0.028, 1.945, 4.716], [0.03, 7.899, 6.098], [1.951, 0.016, 7.516], [1.964, 1.969, 8.927], [0.139, 1.964, 10.424], [-0.006, 3.938, 0.756], [1.98, 3.936, 2.07], [1.976, 5.946, 3.352], [0.053, 5.934, 4.731], [0.141, 3.927, 5.996], [1.945, 3.924, 7.507], [1.86, 5.92, 8.807], [0.038, 5.953, 10.311], [3.965, -0.006, 0.725], [5.915, -0.008, 2.095], [5.909, 1.967, 3.438], [3.92, 1.946, 4.775], [3.922, 7.867, 6.146], [5.948, 7.817, 7.411], [5.911, 1.865, 9.038], [3.794, 1.958, 10.437], [3.955, 3.942, 0.746], [5.916, 3.944, 2.1], [5.918, 5.915, 3.452], [3.893, 5.934, 4.741], [3.802, 3.956, 6.047], [5.941, 4.029, 7.412], [6.053, 6.048, 8.909], [3.928, 5.947, 10.31], [0.057, 7.886, 11.734], [1.95, 7.891, 13.164], [1.942, 1.991, 14.456], [-0.008, 1.984, 15.795], [0.027, 3.974, 11.691], [1.951, 3.962, 13.109], [1.97, 5.914, 14.465], [-0.019, 5.92, 15.76], [3.893, 0.094, 11.842], [5.943, 0.027, 13.06], [5.952, 1.98, 14.425], [3.954, 1.984, 15.739], [3.92, 3.862, 11.796], [5.942, 3.93, 13.053], [5.921, 5.923, 14.384], [3.963, 5.92, 15.752], [-0.01, -0.004, 17.148], [1.978, -0.001, 18.571], [1.975, 1.976, 20.007], [0.003, 1.975, 21.45], [0.002, 0.002, 22.889], [1.972, 0.0, 24.328], [1.973, 1.972, 25.764], [0.002, 1.97, 27.201], [0.003, -0.004, 28.639], [1.973, -0.005, 30.082], [1.973, 1.97, 31.518], [-0.012, 1.973, 32.949], [-0.014, 3.96, 17.159], [1.979, 3.956, 18.575], [1.979, 5.925, 20.015], [0.002, 5.924, 21.45], [0.001, 3.949, 22.887], [1.972, 3.946, 24.328], [1.973, 5.921, 25.762], [0.002, 5.919, 27.2], [0.004, 3.945, 28.634], [1.973, 3.942, 30.078], [1.972, 5.914, 31.517], [-0.008, 5.91, 32.956], [3.955, 0.008, 17.125], [5.914, 0.004, 18.587], [5.918, 1.975, 20.024], [3.943, 1.975, 21.454], [3.945, 0.004, 22.894], [5.922, 0.001, 24.326], [5.922, 1.973, 25.765], [3.946, 1.97, 27.201], [3.945, -0.004, 28.64], [5.922, -0.006, 30.072], [5.922, 1.975, 31.495], [3.96, 1.974, 32.945], [3.959, 3.949, 17.136], [5.914, 3.952, 18.598], [5.913, 5.927, 20.025], [3.944, 5.924, 21.462], [3.945, 3.947, 22.892], [5.922, 3.946, 24.326], [5.921, 5.92, 25.764], [3.946, 5.919, 27.199], [3.944, 3.945, 28.635], [5.922, 3.944, 30.061], [5.924, 5.909, 31.501], [3.957, 5.91, 32.945]]}, "run_times": ["r²SCAN+rVV10 relaxation of a strained layer in VASP, 2 runs (4 to 32 atoms): 143 to 1,164 s each on 16 vCPUs (AMD EPYC, Intel Xeon).", "r²SCAN and HSE06 levels of a strained layer in VASP, 2 runs (4 to 32 atoms): 145 to 733 s each on 16 vCPUs (AMD EPYC, Intel Xeon).", "r²SCAN levels of a strained layer, without and with spin–orbit coupling, in VASP, 2 runs (4 to 32 atoms): 60 to 325 s each on 16 vCPUs (AMD EPYC).", "r²SCAN relaxation of the superlattice in VASP (96 atoms): 2,169 s on 60 vCPUs (AMD EPYC)."]}